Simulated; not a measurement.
{"formula": "C8H20Cl4CuN2O4", "space_group": "P2_1/c", "property": "band gap", "method": {"name": "HSE06, without phonons or spin–orbit coupling", "program": "dft", "known_error": "In our tests on nine magnetic oxides of copper, HSE06's gap was always wider than the measured one, by 1.4 eV on average."}, "notes": ["The least direct gap is taken within one spin.", "HSE06's band edges were sought on its k-mesh, at points where the ground state's bands lie at or near their edges, and where its own levels pointed to a narrower gap. So a place that symmetry doesn't fix is usually taken from those bands, and is only rough.", "Excitations within a partly filled d shell can absorb light far below this gap.", "Coordinates of k are in the reciprocal axes of the conventional cell.", "The remaining notes are on the crystal's structure and ground state.", "r²SCAN binds monovalent Cu in halides too weakly against divalent Cu and the metal, by 0.3 to 0.5 eV for each Cu atom in our tests against measurement. So it makes the real CuCl, CuBr and CuI unstable, and halides with less Cu too stable.", "r²SCAN+rVV10 can choose the wrong magnetic order, or give one to a crystal that really has none."], "caution": "The crystal's structure or ground state is in some doubt; see the notes after the results.", "structure": {"cell": {"a": 14.91, "b": 7.002, "c": 7.5, "beta": 89.51}, "sites": [["N", "4e", 0.1417, 0.0232, 0.4774], ["H", "4e", 0.1078, 0.504, 0.8614], ["H", "4e", 0.1085, 0.5487, 0.0788], ["H", "4e", 0.1376, 0.1688, 0.502], ["H", "4e", 0.2363, 0.6914, 0.9372], ["H", "4e", 0.2648, 0.0341, 0.344], ["H", "4e", 0.2514, 0.5457, 0.2453], ["H", "4e", 0.2887, 0.1669, 0.6469], ["H", "4e", 0.3814, 0.7216, 0.0976], ["H", "4e", 0.4207, -0.0047, 0.5119], ["H", "4e", 0.4525, 0.0729, 0.0998], ["Cu", "2a", 0, 0, 0], ["C", "4e", 0.2368, 0.5376, 0.9611], ["C", "4e", 0.2871, 0.0118, 0.6295], ["C", "4e", 0.3818, 0.5669, 0.1221], ["C", "4e", 0.4328, 0.5361, 0.2907], ["O", "4e", 0.3992, 0.0365, 0.9248], ["O", "4e", 0.4837, 0.0975, 0.2174], ["Cl", "4e", 0.0198, 0.7107, 0.2686], ["Cl", "4e", 0.1528, 0.0288, 0.0286]], "relaxed_in": "r²SCAN+rVV10", "starting_structure": "a measured one from the Crystallography Open Database"}, "values": {"band_gap_eV": 2.85, "gap_type": "between opposite spins", "valence_top_at": "zone-boundary point k = (0.5, 0, 0)", "conduction_bottom_at": "zone-boundary point k = (0, 0, 0.5)", "least_direct_gap_eV": 3.32, "least_direct_gap_at": "near k = (0.5, 0.25, 0.25)", "sizes_of_the_largest_moments_within_atomic_spheres_μB": {"Cu": 0.65}}, "ground_state": {"method": "r²SCAN+rVV10", "program": "dft", "energy_above_hull_meV_per_atom": 95, "band_gap_eV": 1.1, "magnetic_order": "ferromagnetic", "kind_of_order_is_decided_in_this_method": false}, "notes_on_the_results": {"notes": ["The valence top is in the majority spin, and the conduction bottom in the other.", "The remaining notes are on the crystal's structure and ground state.", "Its volume ends 5% smaller than in the measured structure from which it began. The calculation leaves out thermal and zero-point expansion.", "The magnetic order is undecided, since the lowest states are too close to rank with confidence."]}, "run_times": {"this_property": ["HSE06 single point with band energies (78 atoms, 8 k-points, bands at 5 k-points, spin-polarised): 84 s on 32 vCPUs (Intel Xeon)."]}}